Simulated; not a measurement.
{"formula": "MgTi6S12", "space_group": "C2/m", "property": "band gap", "method": {"name": "HSE06, without phonons or spin–orbit coupling", "program": "dft", "known_error": "In our tests HSE06 closed several narrow gaps, of up to 0.3 eV, and an optical one of 0.75 eV. A zero can also be false where the real crystal has a lower symmetry."}, "notes": ["The calculation keeps the crystal's symmetry, so it could miss a gap that needs orbitals or charges to order, or atoms to pair."], "values": {"band_gap_eV": 0.0}, "structure": {"cell": {"a": 13.543, "b": 10.262, "c": 5.936, "beta": 115.66}, "sites": [["Mg", "2a", 0, 0, 0], ["Ti", "4i", 0.2623, 0, 0.2565], ["Ti", "8j", 0.2476, 0.3336, 0.2562], ["S", "4i", 0.1351, 0, 0.4646], ["S", "4i", 0.3687, 0, 0.0264], ["S", "8j", 0.1309, 0.3307, 0.4663], ["S", "8j", 0.1359, 0.1651, 0.9693]], "relaxed_in": "r²SCAN", "starting_structure": "a guess, made by putting other elements into another crystal's structure, and relaxing or resizing it with learned potentials"}, "ground_state": {"method": "r²SCAN", "program": "dft", "energy_above_hull_meV_per_atom": 1, "band_gap_eV": 0.0, "magnetic_order": "none"}, "notes_on_the_results": {"notes": ["The remaining notes are on the crystal's structure and ground state.", "The ground state's Fermi level lies about 0.4 eV above a gap of about 0.4 eV, with 2 electrons between them for every 19 atoms."]}, "run_times": {"this_property": ["HSE06 single point with band energies (19 atoms, 45 k-points, bands at 13 k-points): 44 s on 16 vCPUs (AMD EPYC).", "HSE06 single point (19 atoms, 45 k-points): 32 s on 16 vCPUs (AMD EPYC).", "Together these used 20 vCPU-minutes."]}}